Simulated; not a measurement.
{"material": "amorphous SiO₂/largely crystalline HfO₂ with an oxide layer of 75% Sr and 25% Nb", "family": "dipole layers between amorphous silica and largely crystalline hafnia", "design": {"dopant": "Nb", "codopant": "Sr", "share": 75}, "added_cations_1e14_per_cm2": {"Nb": 1.81, "Sr": 5.44}, "method": "Learned potentials made this structure. NEP89 quenched the two films, and PET-MAD relaxed them, and then, with every mass set to 25 u, melted the middle of the stack at 5000 K, held it at 3200 K for 4.5 ps, cooled it to 1400 K in 9 ps and then to 100 K, and relaxed it. r²SCAN at 500 eV (PAW, Γ point, dipole correction) then relaxed it for up to 12 steps, towards 0.12 eV/Å. Atoms tagged 0 stayed where the potentials put them, and those tagged 2 moved as one body. The undoped stacks' and crystalline oxides' values were calculated beforehand in the DFT code, with the same PAW files. A threshold shift is the vacuum step of a blank, which is the same stack with a layer of HfO₂, less this stack's.", "check_against_measurements": "This method missed its check: for six elements, differences between mean shifts were 0.32 V off, where 0.25 was allowed and predicting no change gives 0.44. That supports a large change's direction, and not its size. The other quantities are unchecked. No measured shift was compared for Nb. Measured with Sr alone, in other stacks: the most negative of five caps of unknown dose (Kirsch et al., Applied Physics Letters, 2008), whose shifts were 0.25 to 0.6 V in size (Sivasubramani et al., VLSI Symposium 2007).", "limits": "There is no silicon channel, gate metal or fixed charge, and the layer was put at the interface by hand. The potentials have no explicit long-range electrostatics. PET-MAD's energies favour large dipoles more than r²SCAN's do, so it probably exaggerates differences between layers. The slab's free faces can set its gap. The melt's height is fixed by an assumed volume for each oxide, which the added thickness mostly repeats.", "note": "This is one small glass. Its step scatters from glass to glass by 0.6 to 1.2 V, depending on the layer, so only the mean of many is a prediction. A state's shares are as the DFT code divides it among the atoms, and another division would give other shares.", "zero_of_the_shifts": "The blank only adds HfO₂ to HfO₂, which should shift nothing, yet its vacuum step lies 0.26 ± 0.05 V from that of the stack with no layer, for an unknown cause. So the zero of these shifts is unsure by about that much, and those from the blank were mostly more negative than the measured ones.", "threshold_shift_of_all_cells_V": {"mean": -0.974, "standard_error": 0.083, "cells": 128, "mean_from_the_stack_with_no_layer": -0.709}, "r2SCAN": {"vacuum_step_hafnia_less_silica_eV": -2.316, "slab_gap_eV": 2.651, "highest_filled_state_shares": {"O": 0.94, "Si": 0.04, "Hf": 0.0, "Sr": 0.02, "Nb": 0.0}, "lowest_empty_state_shares": {"O": 0.32, "Si": 0.0, "Hf": 0.05, "Sr": 0.01, "Nb": 0.62}, "threshold_shift_V": 0.626, "largest_force_left_eV_per_angstrom": 0.114, "dopants": {"Nb": {"effective_coordination_number": 4.15, "oxygen_bond_angstrom": 1.89, "share_of_its_oxygens_on_Si": 0.11, "share_of_its_oxygens_on_Hf": 0.67}, "Sr": {"effective_coordination_number": 5.31, "oxygen_bond_angstrom": 2.54, "share_of_its_oxygens_on_Si": 0.61, "share_of_its_oxygens_on_Hf": 0.42}}, "Si_O_Si_bridges": 42, "oxygens_on_one_Si": 12, "O_O_bonds": 0}, "structure_from_the_learned_potentials": {"cell_angstrom": [10.5, 10.5, 29.0], "elements": "O O O O O O O O O Si O O Si Si O Si Si Si O O O O O O O Si O O O O O Si O O O O O O O O O O Si Si Si O Si O O O Si O O O Si Si O O Si Si Si O Si O Si Si O O Si O Si Si O Hf O O O O O O O Hf Hf O O O Hf Hf O Hf O O O Hf Hf O Hf O O O Hf O O O O O O Hf O O O O Hf O O Hf O Hf Hf O O O O Hf O Hf O O O O O Hf O Hf Hf O Hf Hf O Hf O Hf O O O Sr O Sr O Nb O O Sr O O Sr Sr O Nb Sr O O O", "tags": "1001000100101011101011011101100011011110001100100000001011101111101100002221211212211121211222111111121212112122211111221221121112222212212221221111111111111111111", "positions_angstrom": [[10.165, 9.454, 9.648], [7.977, 2.748, 6.811], [0.426, 9.484, 7.393], [4.801, 9.952, 12.866], [2.584, 2.646, 5.683], [4.185, 0.449, 6.144], [9.515, 9.741, 5.206], [1.622, 5.717, 9.826], [2.039, 4.202, 7.71], [7.746, 1.691, 8.006], [9.775, 9.708, 13.536], [6.371, 1.012, 7.549], [1.236, 9.483, 10.179], [0.568, 9.525, 5.767], [8.462, 5.225, 12.875], [5.172, 4.643, 9.496], [1.561, 6.558, 11.21], [9.56, 9.828, 8.181], [6.147, 1.475, 11.772], [1.297, 8.131, 5.269], [8.578, 5.937, 10.188], [1.493, 0.222, 11.141], [8.597, 4.931, 5.569], [7.247, 9.063, 13.698], [7.626, 1.904, 9.649], [3.456, 2.129, 14.061], [0.085, 3.268, 6.181], [0.251, 5.934, 11.95], [5.404, 5.535, 10.896], [8.351, 9.051, 7.425], [9.152, 0.88, 8.011], [5.559, 10.349, 6.802], [3.606, 1.682, 12.44], [1.28, 8.15, 11.175], [2.138, 6.81, 7.445], [2.523, 9.238, 9.159], [8.78, 7.768, 12.019], [5.014, 8.228, 14.874], [2.189, 3.169, 14.292], [9.245, 4.48, 8.153], [2.243, 1.184, 7.836], [7.773, 6.522, 7.52], [9.075, 6.192, 11.756], [5.668, 8.73, 13.485], [9.147, 3.828, 6.645], [1.614, 5.299, 5.386], [4.754, 0.677, 11.803], [8.038, 7.598, 5.184], [1.598, 0.23, 5.434], [6.657, 4.666, 8.78], [1.607, 3.85, 6.191], [4.051, 5.562, 8.703], [10.165, 6.702, 6.549], [6.602, 9.758, 5.662], [7.725, 1.387, 11.211], [1.216, 6.734, 6.11], [3.088, 0.668, 14.811], [5.554, 7.541, 12.416], [4.146, 9.3, 9.324], [2.69, 1.112, 6.266], [4.594, 6.869, 11.326], [3.07, 6.483, 11.859], [8.557, 9.263, 12.633], [4.4, 0.123, 10.314], [2.734, 0.444, 16.434], [8.066, 5.465, 8.701], [4.6, 3.248, 9.917], [8.091, 10.302, 11.446], [8.619, 6.443, 6.148], [5.19, 9.317, 8.034], [2.451, 5.576, 8.458], [8.099, 9.102, 5.813], [5.565, 4.004, 21.999], [4.096, 7.505, 23.386], [2.8, 2.258, 23.761], [4.138, 2.205, 19.414], [5.242, 9.254, 23.812], [6.914, 5.85, 20.092], [6.885, 4.152, 18.136], [8.095, 4.006, 21.809], [7.283, 2.269, 20.193], [6.682, 5.754, 22.29], [1.431, 2.257, 22.286], [9.894, 3.81, 18.7], [6.974, 0.253, 17.944], [4.21, 9.389, 19.866], [1.432, 9.256, 22.284], [0.39, 5.669, 18.436], [10.493, 2.254, 23.813], [2.961, 0.539, 19.682], [4.454, 7.584, 18.032], [2.801, 9.259, 23.759], [2.799, 5.76, 23.76], [4.095, 0.504, 23.389], [8.136, 4.121, 19.674], [1.635, 2.329, 20.143], [3.156, 3.912, 19.782], [2.758, 6.107, 15.234], [2.418, 2.042, 16.826], [4.294, 4.821, 16.846], [5.554, 9.248, 18.413], [2.845, 7.506, 21.802], [1.698, 9.08, 20.063], [5.24, 5.754, 23.812], [1.97, 4.11, 18.168], [8.05, 5.757, 23.766], [7.556, 1.644, 15.554], [0.525, 9.04, 18.077], [0.315, 4.007, 22.0], [6.854, 9.272, 20.152], [0.316, 7.507, 21.999], [10.494, 9.256, 23.812], [9.346, 7.506, 23.392], [4.826, 2.691, 14.609], [0.489, 4.945, 16.391], [5.782, 5.868, 18.211], [9.424, 5.854, 19.909], [0.69, 2.357, 18.085], [4.094, 4.004, 23.39], [8.096, 0.506, 21.807], [9.312, 1.381, 18.46], [8.052, 2.258, 23.767], [8.097, 7.505, 21.808], [2.346, 4.348, 16.046], [1.702, 5.76, 20.154], [6.683, 2.256, 22.292], [1.702, 7.355, 18.125], [6.996, 7.698, 18.158], [10.273, 1.99, 16.186], [2.845, 0.506, 21.803], [5.567, 0.506, 22.0], [9.348, 0.504, 23.39], [0.317, 0.506, 21.996], [1.431, 5.758, 22.286], [3.043, 7.451, 19.628], [5.242, 2.255, 23.816], [6.683, 9.256, 22.289], [8.06, 0.425, 19.712], [5.569, 7.505, 21.999], [9.345, 4.005, 23.393], [8.051, 9.258, 23.765], [8.387, 7.563, 19.636], [2.843, 4.006, 21.805], [10.493, 5.756, 23.814], [6.365, 6.176, 16.236], [6.35, 3.824, 12.706], [1.677, 9.716, 16.373], [5.533, 2.396, 16.959], [4.015, 0.084, 17.46], [4.662, 6.299, 15.318], [9.44, 9.34, 19.525], [4.248, 5.589, 19.619], [2.472, 2.159, 9.809], [9.704, 7.31, 17.895], [8.506, 2.394, 12.163], [1.581, 9.607, 13.445], [8.302, 7.582, 15.835], [9.42, 9.63, 16.604], [8.798, 0.896, 16.611], [9.936, 3.347, 13.847], [4.517, 7.951, 10.135], [1.31, 0.456, 18.506], [5.059, 5.418, 13.872]]}, "structure_after_r2SCAN": {"cell_angstrom": [10.5, 10.5, 29.0], "elements": "O O O O O O O O O Si O O Si Si O Si Si Si O O O O O O O Si O O O O O Si O O O O O O O O O O Si Si Si O Si O O O Si O O O Si Si O O Si Si Si O Si O Si Si O O Si O Si Si O Hf O O O O O O O Hf Hf O O O Hf Hf O Hf O O O Hf Hf O Hf O O O Hf O O O O O O Hf O O O O Hf O O Hf O Hf Hf O O O O Hf O Hf O O O O O Hf O Hf Hf O Hf Hf O Hf O Hf O O O Sr O Sr O Nb O O Sr O O Sr Sr O Nb Sr O O O", "tags": "1001000100101011101011011101100011011110001100100000001011101111101100002221211212211121211222111111121212112122211111221221121112222212212221221111111111111111111", "positions_angstrom": [[10.156, 9.468, 9.643], [7.977, 2.748, 6.811], [0.426, 9.484, 7.393], [4.717, 10.216, 12.669], [2.584, 2.646, 5.683], [4.185, 0.449, 6.144], [9.515, 9.741, 5.206], [1.576, 5.716, 9.805], [2.039, 4.202, 7.71], [7.746, 1.691, 8.006], [9.734, 9.603, 13.429], [6.371, 1.012, 7.549], [1.234, 9.539, 10.131], [0.568, 9.525, 5.767], [8.368, 5.568, 12.922], [5.18, 4.657, 9.494], [1.525, 6.607, 11.159], [9.56, 9.828, 8.181], [6.176, 1.649, 11.689], [1.297, 8.131, 5.269], [8.571, 5.944, 10.17], [1.488, 0.275, 11.096], [8.597, 4.931, 5.569], [7.169, 9.31, 13.45], [7.641, 2.067, 9.586], [3.311, 2.424, 13.696], [0.085, 3.268, 6.181], [0.177, 6.047, 11.918], [5.409, 5.597, 10.87], [8.351, 9.051, 7.425], [9.152, 0.88, 8.011], [5.559, 10.349, 6.802], [3.592, 1.972, 12.123], [1.276, 8.196, 11.116], [2.138, 6.81, 7.445], [2.504, 9.282, 9.115], [8.653, 7.945, 11.742], [4.924, 8.597, 14.709], [2.086, 3.523, 13.846], [9.245, 4.48, 8.153], [2.243, 1.184, 7.836], [7.773, 6.522, 7.52], [9.007, 6.369, 11.686], [5.577, 9.013, 13.291], [9.147, 3.828, 6.645], [1.614, 5.299, 5.386], [4.744, 0.925, 11.579], [8.038, 7.598, 5.184], [1.598, 0.23, 5.434], [6.657, 4.666, 8.78], [1.607, 3.85, 6.191], [4.051, 5.562, 8.703], [10.165, 6.702, 6.549], [6.602, 9.758, 5.662], [7.75, 1.608, 11.14], [1.216, 6.734, 6.11], [2.871, 0.976, 14.396], [5.45, 7.719, 12.35], [4.12, 9.355, 9.279], [2.69, 1.112, 6.266], [4.556, 6.916, 11.273], [3.033, 6.506, 11.784], [8.526, 9.409, 12.436], [4.417, 0.245, 10.149], [2.539, 0.779, 16.008], [8.066, 5.465, 8.701], [4.592, 3.258, 9.873], [8.185, 10.542, 11.324], [8.619, 6.443, 6.148], [5.19, 9.317, 8.034], [2.451, 5.576, 8.458], [8.099, 9.102, 5.813], [5.401, 4.349, 21.478], [3.931, 7.849, 22.866], [2.636, 2.602, 23.241], [3.966, 2.559, 18.928], [5.078, 9.599, 23.291], [6.758, 6.185, 19.595], [6.724, 4.479, 17.659], [7.931, 4.35, 21.288], [7.096, 2.605, 19.675], [6.518, 6.099, 21.769], [1.267, 2.602, 21.766], [9.702, 4.166, 18.15], [6.798, 0.585, 17.423], [4.034, 9.708, 19.345], [1.268, 9.601, 21.763], [0.218, 6.003, 17.952], [10.329, 2.599, 23.292], [2.792, 0.875, 19.16], [4.291, 7.892, 17.532], [2.636, 9.604, 23.238], [2.635, 6.105, 23.24], [3.931, 0.849, 22.868], [7.98, 4.45, 19.17], [1.463, 2.68, 19.622], [2.974, 4.265, 19.268], [2.619, 6.533, 14.864], [2.227, 2.372, 16.386], [4.136, 5.171, 16.444], [5.387, 9.556, 17.889], [2.681, 7.851, 21.281], [1.526, 9.424, 19.554], [5.076, 6.098, 23.291], [1.779, 4.468, 17.659], [7.886, 6.102, 23.245], [7.368, 1.997, 15.06], [0.34, 9.374, 17.604], [0.151, 4.352, 21.479], [6.668, 9.614, 19.633], [0.152, 7.851, 21.478], [10.33, 9.601, 23.291], [9.182, 7.85, 22.871], [4.633, 2.949, 14.381], [0.332, 5.266, 15.845], [5.641, 6.199, 17.758], [9.26, 6.183, 19.423], [0.492, 2.691, 17.573], [3.93, 4.348, 22.869], [7.931, 0.851, 21.286], [9.118, 1.732, 17.965], [7.887, 2.603, 23.246], [7.933, 7.85, 21.287], [2.229, 4.734, 15.577], [1.528, 6.088, 19.644], [6.518, 2.601, 21.771], [1.532, 7.689, 17.63], [6.829, 8.025, 17.666], [10.097, 2.264, 15.709], [2.681, 0.851, 21.282], [5.403, 0.851, 21.479], [9.184, 0.849, 22.87], [0.152, 0.851, 21.475], [1.266, 6.102, 21.765], [2.882, 7.79, 19.112], [5.078, 2.6, 23.296], [6.519, 9.6, 21.768], [7.878, 0.76, 19.196], [5.405, 7.85, 21.478], [9.181, 4.35, 22.872], [7.887, 9.603, 23.244], [8.219, 7.901, 19.13], [2.678, 4.351, 21.284], [10.328, 6.101, 23.293], [6.271, 6.43, 15.79], [6.381, 3.934, 12.813], [1.522, 10.012, 15.931], [5.368, 2.679, 16.641], [3.815, 0.432, 17.027], [4.552, 6.608, 14.941], [9.256, 9.68, 19.052], [4.079, 5.934, 19.154], [2.392, 2.271, 9.75], [9.536, 7.635, 17.422], [8.526, 2.657, 12.044], [1.564, 9.595, 13.34], [8.309, 7.758, 15.275], [9.23, 9.943, 16.188], [8.584, 1.2, 16.118], [9.971, 3.77, 13.623], [4.458, 8.001, 10.092], [1.114, 0.79, 18.02], [4.833, 5.575, 13.57]]}, "run_times": ["melt and quench of 2 cells with the learned potential PET-MAD, 64 runs (163 atoms): 3,030 to 8,620 s each on 4 vCPUs (AMD EPYC, Intel Xeon).", "r²SCAN relaxation, 128 runs (163 atoms): 146 to 1,236 s each on 16 vCPUs (AMD EPYC, Intel Xeon).", "HSE06 single point, 4 runs (163 atoms): 432 to 804 s each on 16 vCPUs (AMD EPYC)."]}